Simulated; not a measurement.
{"property": "hyperfine couplings of a paramagnetic defect, as ESR and ENDOR would see them", "host": "SiGe, ordered as zinc blende (the real alloy is random)", "formula": "SiGe", "defect": "P on a site of Ge next to a vacancy of Si", "symbol": "P_Ge–v_Si", "charge": -2, "spin_S": "1/2", "method": "Every coupling is calculated by DFT, and not measured, in the plane-wave PAW program VASP 6.6.1 (a patched build), with the tensors as in Szász, Hornos, Marsman and Gali (Phys. Rev. B 88, 075202). Each is under its method's name: the screened hybrid HSE06; DD-PBE0, an unscreened hybrid with a share of 1/ε∞ = 0.081 of exact exchange (with ε∞ from HSE06 in our DFT code); the meta-GGA r²SCAN; or the GGA PBEsol. With less exact exchange a trapped carrier tends to spread further. The cell has 216 sites, on r²SCAN's lattice from our DFT code, with the Γ point alone, a cutoff of 280 eV and the PAW files Ge_GW, P_GW and Si_GW. The starting structure and the spin came from an earlier search over sites, shapes and spins, in r²SCAN and HSE06 in our DFT code. HSE06 relaxed it at that spin, aiming at forces under 0.05 eV/Å. Each method was then made self-consistent at that one structure and spin, from HSE06's orbitals. To show the one k-point's error, which is probably smaller in the hybrids, PBEsol was also run on a 2×2×2 Monkhorst–Pack mesh. It leaves out the frozen core's polarisation at Ge, P and Si. No quadrupole coupling is given for Ge, as the field gradient there depends too much on the PAW file or on spin–orbit coupling. The calculation is scalar-relativistic, with no spin–orbit coupling, and so has no g shift and no orbital term. It has no vibrations either. Nuclear spins, moments and abundances are from EasySpin's table, after Stone (IAEA INDC(NDS)-0658 and 0650).", "lab_check": "For nuclei other than transition-metal guests' own, the method passed its check against 73 measured couplings of 45 centres: HSE06's median error in a coupling's size was 7%, with 65 within 30%. DD-PBE0's was 7%, r²SCAN's 10% and PBEsol's 19%. HSE06's median error in 16 measured quadrupole couplings' sizes was 8%, and 58 of 71 centres had the point group of their source's model. Signs weren't checked, and many of the measured values were read from abstracts or from others' tables. Another 8 measured centres have no finished calculation.", "known_error": "In tests in HSE06 on a few centres, the largest coupling of the atom with the most spin changed by up to 7% in a cell twice as large (5 centres, in SiC, AlN, Si₃N₄ and HfO₂), by up to 3% with a higher cutoff and finer grids (9 centres), and by under 1% when relaxed further (10). In the first two of those tests, weaker couplings changed by up to 11% and 6%. All of those were at the Γ point. For five more centres in smaller cells of InGaZnO₄, In₂O₃ and ZnO, three of them at a mean-value point, the higher cutoff and finer grids changed none by over 4%. In narrower gaps the spin reaches further, and the errors are larger: for Se⁺ in Si, in PBEsol, 512 sites on a mesh changed the nearest Si's coupling by about 20%, and a weaker one by over a factor of two. Each PAW file was tested on a few small radicals or free ions, against all-electron X2C in PySCF in the same functional, with the coupling's operator by our own code. Each isotope below has VASP's error in a for the worst test with s-like spin, and for the worst with pure p or d spin, whose a comes from polarisation alone, where there was such a test. Those errors are percentages of the all-electron HSE06 value, and a positive one lies on the side away from zero. With p or d spin, much of r²SCAN's and PBEsol's difference from HSE06 in a is this error in the core's treatment, so b and the atoms' spins compare the functionals more fairly. The field gradients weren't tested in that way. Quadrupole couplings of B, Zn, Ga, Ge and In may be somewhat off. Searching 61 defects again, with three times the random moves, found a lower state at 7 of their 183 stable charges (4%).", "definitions": "Couplings are for H = S·A·I, with the state's whole spin S, and include the sign of the isotope's magnetic moment. The isotropic part a is the contact term. The axial part b is half of the dipolar principal value of largest size, so an axial tensor has a + 2b along its axis and a − b across it. At g = 2, 28.0 MHz splits a line by 1 mT. Vzz is the electric field gradient's principal value of largest size, and η is |Vxx − Vyy|/|Vzz|. In the methods other than HSE06, b and Vzz are from the principal values whose axes lie nearest to HSE06's. An atom's spin is the net spin, in electrons, of all the space that is nearer to it than to any other atom, so a vacancy's is shared among its neighbours. The parts by angular momentum are those within its PAW sphere, which misses much of a diffuse orbital and can take in some of a neighbour's. Places are in Å from the defect's middle. They and the axes are in the Cartesian frame of the primitive cell below. A small v is a vacancy.", "structure_in_HSE06": {"in_words": "One P lies on a 4-fold site of Ge, with 3 Si at 2.30 Å. A 4-fold site of Si is empty, 2.37 Å from the P.", "atoms_as_element_x_y_z_spin": ["P 0.69 0.68 -0.68 0.01", "Ge 0.46 -1.85 1.85 0.01", "Ge -1.96 0.44 1.84 0.21", "Ge -1.96 -1.84 -0.44 0.21", "Si -0.57 2.04 -2.04 0.00", "Si 2.05 -0.57 -2.04 0.00", "Si 2.05 2.04 0.57 0.00"]}, "spin_on_all_atoms_by_element": {"HSE06": {"Ge": 0.62, "P": 0.01, "Si": 0.38}, "DD-PBE0": {"Ge": 0.59, "P": 0.01, "Si": 0.41}, "r²SCAN": {"Ge": 0.6, "P": 0.01, "Si": 0.39}, "PBEsol": {"Ge": 0.55, "P": 0.01, "Si": 0.44}, "PBEsol on the mesh": {"Ge": 0.58, "P": 0.01, "Si": 0.41}}, "isotopes": {"³¹P": {"I": "1/2", "γ/2π_MHz/T": 17.251, "natural_abundance_percent": 100.0, "tests_on_radicals": {"with s-like spin": {"all_electron_a_in_HSE06_MHz": 1159, "VASP's_error_percent": {"HSE06": 2, "r²SCAN": -4, "PBEsol": 3}}, "with pure p spin": {"all_electron_a_in_HSE06_MHz": 131, "VASP's_error_percent": {"HSE06": 14, "r²SCAN": -21, "PBEsol": 31}}, "VASP's_error_in_b_in_HSE06_percent": -1}}, "⁷³Ge": {"I": "9/2", "γ/2π_MHz/T": -1.49, "Q_barn": -0.19, "natural_abundance_percent": 7.73, "tests_on_radicals": {"with s-like spin": {"all_electron_a_in_HSE06_MHz": -209, "VASP's_error_percent": {"HSE06": 1, "r²SCAN": -2, "PBEsol": 1}}, "with pure p spin": {"all_electron_a_in_HSE06_MHz": -60.2, "VASP's_error_percent": {"HSE06": -3, "r²SCAN": -14, "PBEsol": 0}}, "VASP's_error_in_b_in_HSE06_percent": 1}}, "²⁹Si": {"I": "1/2", "γ/2π_MHz/T": -8.465, "natural_abundance_percent": 4.6832, "tests_on_radicals": {"with s-like spin": {"all_electron_a_in_HSE06_MHz": -416, "VASP's_error_percent": {"HSE06": 1, "r²SCAN": -5, "PBEsol": 2}}, "with pure p spin": {"all_electron_a_in_HSE06_MHz": -145, "VASP's_error_percent": {"HSE06": 3, "r²SCAN": -15, "PBEsol": 8}}, "VASP's_error_in_b_in_HSE06_percent": -1}}}, "about_the_shells": "No symmetry was imposed on the runs. The approximate point group has those of the crystal's operations that keep the nearby atoms within 0.07 Å (0.2 Å in a flexible network, if its bonds match), and the main spins and their couplings within 15%, in HSE06 or on a mesh if one was run. Spins and tensors are averaged over it, since the supercell and its k-point often have less symmetry than the defect. Where they split like nuclei by more than that, the group found is too low. A shell is the nuclei of one element that lie about as far from the defect's middle and whose principal values match within about 5% of the largest, by symmetry or by chance. Its values are their mean, and its place, neighbours and axis are those of one of them. Only the defect's own atoms, those with the most spin and the most strongly coupled are given, and none that lies nearly as close to the defect's image in the next cell. The values are for one frozen structure, whose spin can be gathered on fewer atoms than ESR finds. A real centre that hops or tunnels between like distortions shows their average, and one on another of the host's sites may differ.", "approximate_point_group": "Cs", "shells": [{"nucleus": "³¹P", "count": 1, "role": "the defect's own", "place_Å": "0.69 0.68 -0.68", "from_the_nearest_atom_with_the_most_spin_Å": 3.66, "neighbours": "3 Si at 2.30 Å", "spin_on_each_atom": {"HSE06": 0.007, "DD-PBE0": 0.006, "r²SCAN": 0.006, "PBEsol": 0.006, "PBEsol on the mesh": 0.007}, "spin_in_its_sphere_in_HSE06": {"d": 0.001}, "isotropic_a_MHz": {"HSE06": -8.91, "DD-PBE0": -6.21, "r²SCAN": 1.29, "PBEsol": -5.02, "PBEsol on the mesh": -6.83}, "axial_b_MHz": {"HSE06": -0.49, "DD-PBE0": -0.58, "r²SCAN": -0.57, "PBEsol": -0.71, "PBEsol on the mesh": -0.37}, "principal_values_in_HSE06_MHz": [-9.89, -8.89, -7.95]}, {"nucleus": "⁷³Ge", "count": 2, "role": "the one with the most spin in HSE06", "place_Å": "-1.96 0.44 1.84", "neighbours": "3 Si at 2.42 to 2.47 Å", "spin_on_each_atom": {"HSE06": 0.207, "DD-PBE0": 0.18, "r²SCAN": 0.194, "PBEsol": 0.146, "PBEsol on the mesh": 0.15}, "spin_in_its_sphere_in_HSE06": {"s": 0.059, "p": 0.079}, "isotropic_a_MHz": {"HSE06": -215, "DD-PBE0": -187, "r²SCAN": -199, "PBEsol": -157, "PBEsol on the mesh": -140}, "axial_b_MHz": {"HSE06": -8.22, "DD-PBE0": -6.99, "r²SCAN": -7.85, "PBEsol": -5.42, "PBEsol on the mesh": -5.69}, "principal_values_in_HSE06_MHz": [-231, -208, -206], "axis_of_b_in_HSE06": "0.59 -0.57 -0.58"}, {"nucleus": "²⁹Si", "count": 2, "place_Å": "-0.73 -3.34 -1.96", "from_the_nearest_atom_with_the_most_spin_Å": 2.47, "neighbours": "4 Ge at 2.41 to 2.47 Å", "spin_on_each_atom": {"HSE06": 0.073, "DD-PBE0": 0.068, "r²SCAN": 0.071, "PBEsol": 0.059, "PBEsol on the mesh": 0.054}, "spin_in_its_sphere_in_HSE06": {"s": 0.007, "p": 0.021, "d": 0.002}, "isotropic_a_MHz": {"HSE06": -60.3, "DD-PBE0": -51.6, "r²SCAN": -61.7, "PBEsol": -41.0, "PBEsol on the mesh": -46.1}, "axial_b_MHz": {"HSE06": -7.41, "DD-PBE0": -6.87, "r²SCAN": -7.21, "PBEsol": -6.04, "PBEsol on the mesh": -5.01}, "principal_values_in_HSE06_MHz": [-75.1, -54.0, -51.8], "axis_of_b_in_HSE06": "0.60 -0.57 -0.57"}, {"nucleus": "²⁹Si", "count": 2, "place_Å": "-0.69 -6.20 -4.83", "from_the_nearest_atom_with_the_most_spin_Å": 6.32, "neighbours": "4 Ge at 2.40 to 2.42 Å", "spin_on_each_atom": {"HSE06": 0.018, "DD-PBE0": 0.018, "r²SCAN": 0.019, "PBEsol": 0.015, "PBEsol on the mesh": 0.016}, "spin_in_its_sphere_in_HSE06": {"s": 0.001, "p": 0.007}, "isotropic_a_MHz": {"HSE06": -12.2, "DD-PBE0": -11.4, "r²SCAN": -15.2, "PBEsol": -10.9, "PBEsol on the mesh": -13.3}, "axial_b_MHz": {"HSE06": -2.35, "DD-PBE0": -2.34, "r²SCAN": -2.42, "PBEsol": -1.98, "PBEsol on the mesh": -1.63}, "principal_values_in_HSE06_MHz": [-16.9, -9.99, -9.66], "axis_of_b_in_HSE06": "-0.43 0.63 0.64"}, {"nucleus": "⁷³Ge", "count": 2, "caution": "Some of these results are doubtful; see the notes after them.", "place_Å": "-2.05 3.41 4.78", "from_the_nearest_atom_with_the_most_spin_Å": 4.19, "neighbours": "4 Si at 2.41 to 2.44 Å", "spin_on_each_atom": {"HSE06": 0.031, "DD-PBE0": 0.029, "r²SCAN": 0.03, "PBEsol": 0.025, "PBEsol on the mesh": 0.026}, "spin_in_its_sphere_in_HSE06": {"s": 0.004, "p": 0.015, "d": 0.001}, "isotropic_a_MHz": {"HSE06": -11.8, "DD-PBE0": -9.43, "r²SCAN": -11.5, "PBEsol": -5.37, "PBEsol on the mesh": -9.86}, "axial_b_MHz": {"HSE06": -1.76, "DD-PBE0": -1.63, "r²SCAN": -1.72, "PBEsol": -1.4, "PBEsol on the mesh": -1.3}, "principal_values_in_HSE06_MHz": [-15.3, -10.2, -9.89], "axis_of_b_in_HSE06": "-0.54 0.59 0.60", "notes_on_the_results": {"caution": ["Between the one k-point and the mesh, PBEsol differs by over a third in this shell's largest hyperfine coupling, so every method is rough there."]}}, {"nucleus": "²⁹Si", "count": 2, "caution": "Some of these results are doubtful; see the notes after them.", "place_Å": "2.01 -3.38 0.77", "from_the_nearest_atom_with_the_most_spin_Å": 4.44, "neighbours": "4 Ge at 2.40 to 2.44 Å", "spin_on_each_atom": {"HSE06": 0.011, "DD-PBE0": 0.012, "r²SCAN": 0.013, "PBEsol": 0.012, "PBEsol on the mesh": 0.019}, "spin_in_its_sphere_in_HSE06": {"s": 0.001, "p": 0.005}, "isotropic_a_MHz": {"HSE06": -10.7, "DD-PBE0": -9.27, "r²SCAN": -13.3, "PBEsol": -7.74, "PBEsol on the mesh": -14.3}, "axial_b_MHz": {"HSE06": -1.69, "DD-PBE0": -1.79, "r²SCAN": -1.85, "PBEsol": -1.79, "PBEsol on the mesh": -2.16}, "principal_values_in_HSE06_MHz": [-14.1, -9.03, -8.98], "axis_of_b_in_HSE06": "-0.53 0.68 0.51", "notes_on_the_results": {"caution": ["Between the one k-point and the mesh, PBEsol differs by over a third in this shell's largest hyperfine coupling, so every method is rough there."]}}, {"nucleus": "²⁹Si", "count": 2, "place_Å": "-6.23 -0.68 6.22", "from_the_nearest_atom_with_the_most_spin_Å": 6.22, "neighbours": "4 Ge at 2.40 to 2.41 Å", "spin_on_each_atom": {"HSE06": 0.009, "DD-PBE0": 0.009, "r²SCAN": 0.009, "PBEsol": 0.009, "PBEsol on the mesh": 0.008}, "spin_in_its_sphere_in_HSE06": {"s": 0.001, "p": 0.003}, "isotropic_a_MHz": {"HSE06": -7.65, "DD-PBE0": -8.24, "r²SCAN": -8.68, "PBEsol": -8.09, "PBEsol on the mesh": -6.42}, "axial_b_MHz": {"HSE06": -0.98, "DD-PBE0": -0.96, "r²SCAN": -0.96, "PBEsol": -0.82, "PBEsol on the mesh": -0.83}, "principal_values_in_HSE06_MHz": [-9.6, -6.83, -6.52], "axis_of_b_in_HSE06": "0.61 0.57 -0.55"}, {"nucleus": "²⁹Si", "count": 2, "place_Å": "-6.22 -0.68 -4.85", "from_the_nearest_atom_with_the_most_spin_Å": 6.24, "neighbours": "4 Ge at 2.40 Å", "spin_on_each_atom": {"HSE06": 0.008, "DD-PBE0": 0.009, "r²SCAN": 0.009, "PBEsol": 0.01, "PBEsol on the mesh": 0.009}, "spin_in_its_sphere_in_HSE06": {"s": 0.001, "p": 0.003}, "isotropic_a_MHz": {"HSE06": -6.89, "DD-PBE0": -7.45, "r²SCAN": -7.88, "PBEsol": -7.55, "PBEsol on the mesh": -5.8}, "axial_b_MHz": {"HSE06": -1.0, "DD-PBE0": -1.01, "r²SCAN": -1.0, "PBEsol": -0.89, "PBEsol on the mesh": -1.04}, "principal_values_in_HSE06_MHz": [-8.89, -6.05, -5.75], "axis_of_b_in_HSE06": "0.61 -0.57 0.56"}], "agreement_between_methods": {"about": "Each is against HSE06. The overlap is 1 − Σ|s − s′|/Σ(|s| + |s′|) over all atoms, and is 1 where their spins are the same. The counts and the mean are over the shells above that have a principal value of 5 MHz or more in HSE06, and the mean is of the changes' sizes, in the principal value whose axis lies nearest to that of HSE06's largest.", "DD-PBE0": {"overlap_of_the_atoms'_spins": 0.93, "shells_with_the_same_sign_of_a": "8 of 8", "same_strongest_shell": true, "mean_change_in_the_largest_principal_value_percent": 12}, "r²SCAN": {"overlap_of_the_atoms'_spins": 0.95, "shells_with_the_same_sign_of_a": "7 of 8", "same_strongest_shell": true, "mean_change_in_the_largest_principal_value_percent": 22}, "PBEsol": {"overlap_of_the_atoms'_spins": 0.83, "shells_with_the_same_sign_of_a": "8 of 8", "same_strongest_shell": true, "mean_change_in_the_largest_principal_value_percent": 22}}, "host_crystal": {"space_group": "F-43m", "primitive_cell_Å": ["2.7734 -2.7734 0.0000", "-2.7734 0.0000 -2.7734", "2.7734 2.7734 0.0000"], "supercell_matrix": [[3, 6, 3], [3, 0, 3], [3, 0, -3]], "nearest_image_Å": 16.6}, "run_times": ["a rough start in PBEsol or PBEsol+U, an HSE06 relaxation, and the couplings in HSE06 and then in the three other methods, and in PBEsol on a mesh, in VASP (215 atoms): 3,241 s on 32 vCPUs (Intel Xeon)."]}